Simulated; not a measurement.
{"material": "amorphous Al₉₄Zr₆ oxynitride with 12% N", "family": "amorphous high-κ oxides", "design": {"base": "Al", "second": "Zr", "second_percent": 6, "third": null, "third_percent": 0, "fourth": null, "fourth_percent": 0, "nitrogen": 12}, "nominal_atomic_percent": {"Al": 38.47, "N": 7.09, "O": 51.98, "Zr": 2.46}, "method": "One cell of this glass, which learned potentials quenched from the melt and DFT then relaxed. One cell's values scatter about the glass's. Springs kept the hot anions from pairing. So fast a quench leaves more disorder than a real glass has, and the composition may really crystallise or unmix. VASP then calculated the cells in r²SCAN+rVV10 at one k-point, without spin. A cell counts as relaxed if no force is over 0.15 eV/Å. A learned potential proposes how the ions follow a strain or a field, and directions in which it slides are pinned. That can leave one cell's modulus a fifth too high. The moduli are Voigt's averages, an upper bound. Neighbours are counted within 1.32 times the cation's usual distance to its three nearest anions, and their means are over the cations. The mean bond length averages each kind of bond's median. The formation energy is from the elements' crystals and molecules, whose runs had their own cutoff and k-meshes, with no correction. The electrons' responses are plain r²SCAN's. The spectrum is of independent electrons on a finer mesh, with the empty bands raised by HSE06's shift. Tauc's line is fitted where α is 30,000 to 200,000 per cm, and no gap is given where it ends well below the cells' lowest transitions. The index is at 633 nm, from ε∞ in a finite field, with that spectrum's dispersion.", "check_against_measurements": {"summary": "Against measurements on dense films and bulk glasses of oxides and oxynitrides, this method's mean error, and its root-mean-square error in a change, were: density 1% low and 5% (45 cases); Young's modulus 18% low and 21% (29 cases); index 1% high and 3% (34 cases); dielectric constant κ 3% low and 37% (76 cases); Tauc gap 13% low and 23% (31 cases, and 1 with no value). Over amorphous materials of all sorts, they were 1% high and 2% for 50 bond lengths, and 1% high and 13% for 53 coordination numbers. No formation energy or thermal conductivity was compared.", "properties": {"density": {"bar": "met", "least_change_taken_as_resolved": "12%"}, "Young's modulus": {"bar": "missed, with an error in a change of 21% (23% among films), against a bar of 11% and 64% for predicting no change", "least_change_taken_as_resolved": "26%"}, "refractive index": {"bar": "missed, with an error in a change of 4.1% among films, against a bar of 3.5% and 19% for predicting no change", "least_change_taken_as_resolved": "7%"}, "dielectric constant κ": {"bar": "missed, with an error in a change of 37% (45% among films), against a bar of 15% and 90% for predicting no change", "least_change_taken_as_resolved": "57%"}, "Tauc gap": {"bar": "missed, with an error in a change of 23%, against a bar of 9% and 39% for predicting no change", "least_change_taken_as_resolved": "26%"}, "mean bond length": {"bar": "missed, with an error in a change of 2.7% among films, against a bar of 2% and 22% for predicting no change", "least_change_taken_as_resolved": "4%"}, "mean coordination number": {"bar": "missed, with an error in a change of 13% (15% among films), against a bar of 10% and 69% for predicting no change", "least_change_taken_as_resolved": "17%"}}}, "atoms_in_the_cell": {"Al": 37, "N": 7, "O": 51, "Zr": 3}, "density_g_per_cm3": 3.385, "youngs_modulus_gpa": 160.161, "mean_coordination": 4.625, "mean_bond_length_angstrom": 1.851, "formation_energy_ev_per_atom": -2.999, "static_dielectric_constant": 9.581, "refractive_index": 1.781, "tauc_gap_ev": 4.977, "bulk_modulus_gpa": 125.307, "shear_modulus_gpa": 62.224, "electronic_dielectric_constant": 3.107, "hse06_gap_between_levels_at_gamma_ev": 4.886, "failures": [], "structure_from_the_learned_potential": {"cubic_cell_side_angstrom": 10.242, "positions_angstrom": {"Al": [[0.615, 8.218, 9.092], [5.138, 9.074, 5.305], [6.276, 1.038, 0.227], [8.888, 9.865, 10.207], [0.339, 4.771, 8.846], [9.2, 2.741, 4.24], [8.575, 3.846, 7.107], [6.157, 8.044, 10.208], [8.502, 3.272, 0.295], [1.152, 4.31, 5.655], [4.598, 5.498, 10.0], [7.047, 3.84, 2.986], [7.723, 9.732, 5.405], [9.941, 10.209, 2.922], [3.277, 7.833, 9.049], [3.883, 5.059, 7.224], [7.607, 8.749, 7.758], [1.387, 6.848, 6.957], [3.459, 2.508, 4.73], [4.697, 0.051, 8.188], [6.021, 1.48, 3.508], [9.929, 0.96, 6.739], [5.812, 3.055, 8.72], [2.756, 9.764, 3.642], [0.133, 4.705, 2.3], [7.073, 9.565, 2.571], [7.414, 5.863, 8.822], [0.686, 1.205, 9.797], [2.062, 3.748, 0.462], [3.829, 5.743, 4.742], [4.455, 4.416, 2.473], [5.033, 7.239, 2.6], [2.243, 9.804, 6.629], [1.632, 2.058, 2.443], [6.022, 3.493, 5.851], [7.579, 6.098, 1.921], [2.501, 2.44, 7.707]], "N": [[2.046, 8.398, 7.751], [5.99, 5.5, 2.712], [5.195, 5.146, 5.941], [1.146, 9.065, 3.028], [2.47, 5.629, 6.069], [6.341, 9.998, 4.249], [8.532, 4.323, 1.903]], "O": [[8.77, 4.253, 9.018], [8.201, 6.743, 3.541], [8.697, 9.715, 1.753], [7.586, 8.053, 6.023], [2.875, 1.322, 3.481], [7.824, 5.525, 7.052], [8.381, 0.051, 6.951], [3.703, 6.147, 8.613], [0.846, 0.099, 5.792], [0.777, 1.505, 8.078], [0.066, 4.167, 4.21], [6.605, 7.478, 8.515], [4.159, 3.378, 7.802], [6.465, 8.108, 1.879], [7.721, 2.113, 3.487], [7.399, 4.146, 4.806], [1.989, 7.657, 0.037], [0.489, 9.754, 10.149], [5.501, 2.966, 2.612], [1.863, 1.882, 0.672], [0.085, 4.352, 7.058], [6.914, 3.005, 7.297], [5.963, 4.816, 9.173], [5.7, 9.575, 6.934], [0.51, 6.482, 8.48], [5.172, 1.404, 9.16], [0.157, 7.091, 5.763], [9.096, 8.628, 8.833], [3.478, 6.238, 2.97], [3.747, 4.347, 0.779], [7.09, 9.78, 9.862], [3.4, 9.489, 5.264], [0.581, 6.417, 2.645], [8.992, 9.538, 4.224], [0.546, 4.729, 0.42], [7.625, 6.591, 0.245], [5.149, 2.131, 5.086], [6.056, 0.6, 1.875], [9.273, 1.612, 0.044], [3.775, 8.732, 2.612], [3.579, 4.073, 3.998], [2.198, 2.82, 5.942], [0.078, 1.647, 3.153], [5.131, 7.402, 4.603], [4.72, 6.979, 0.65], [6.891, 2.657, 10.22], [1.679, 3.754, 2.275], [9.196, 2.383, 5.976], [4.55, 8.99, 9.377], [3.214, 0.769, 7.528], [1.879, 3.687, 8.898]], "Zr": [[2.172, 7.534, 1.976], [6.908, 6.217, 5.286], [9.915, 7.649, 4.064]]}}, "structure_relaxed_by_dft": {"cubic_cell_side_angstrom": 10.236, "positions_angstrom": {"Al": [[0.614, 8.213, 9.086], [5.134, 9.063, 5.304], [6.273, 1.04, 0.225], [8.881, 9.861, 10.188], [0.335, 4.771, 8.845], [9.194, 2.744, 4.228], [8.576, 3.846, 7.099], [6.148, 8.043, 10.2], [8.498, 3.273, 0.303], [1.151, 4.31, 5.651], [4.596, 5.489, 9.991], [7.032, 3.831, 2.983], [7.718, 9.735, 5.398], [9.931, 10.206, 2.897], [3.277, 7.823, 9.064], [3.886, 5.055, 7.223], [7.594, 8.75, 7.755], [1.39, 6.839, 6.962], [3.461, 2.506, 4.736], [4.692, 0.048, 8.182], [6.013, 1.469, 3.504], [9.92, 0.963, 6.735], [5.81, 3.054, 8.715], [2.76, 9.76, 3.64], [0.137, 4.714, 2.299], [7.069, 9.549, 2.571], [7.416, 5.862, 8.815], [0.69, 1.206, 9.793], [2.062, 3.75, 0.461], [3.833, 5.737, 4.745], [4.445, 4.407, 2.472], [5.024, 7.231, 2.589], [2.241, 9.799, 6.625], [1.64, 2.06, 2.446], [6.024, 3.486, 5.853], [7.579, 6.084, 1.92], [2.497, 2.44, 7.702]], "N": [[2.053, 8.394, 7.756], [5.982, 5.49, 2.698], [5.197, 5.142, 5.94], [1.149, 9.068, 3.022], [2.474, 5.623, 6.072], [6.329, 9.983, 4.243], [8.528, 4.313, 1.913]], "O": [[8.766, 4.251, 9.015], [8.183, 6.748, 3.532], [8.689, 9.693, 1.738], [7.597, 8.051, 6.016], [2.88, 1.323, 3.484], [7.822, 5.524, 7.046], [8.37, 0.059, 6.948], [3.699, 6.141, 8.61], [0.84, 0.091, 5.791], [0.776, 1.502, 8.071], [0.069, 4.169, 4.209], [6.595, 7.471, 8.507], [4.161, 3.374, 7.801], [6.446, 8.104, 1.866], [7.711, 2.107, 3.487], [7.393, 4.143, 4.799], [1.975, 7.647, 0.039], [0.487, 9.748, 10.14], [5.489, 2.956, 2.617], [1.866, 1.883, 0.676], [0.088, 4.356, 7.056], [6.919, 3.005, 7.298], [5.964, 4.814, 9.164], [5.696, 9.554, 6.937], [0.502, 6.48, 8.48], [5.174, 1.402, 9.147], [0.18, 7.093, 5.755], [9.088, 8.622, 8.82], [3.476, 6.229, 2.974], [3.748, 4.337, 0.774], [7.083, 9.776, 9.838], [3.394, 9.471, 5.262], [0.57, 6.428, 2.648], [8.978, 9.551, 4.207], [0.543, 4.728, 0.424], [7.621, 6.582, 0.246], [5.149, 2.125, 5.09], [6.061, 0.595, 1.868], [9.27, 1.615, 0.047], [3.772, 8.724, 2.615], [3.587, 4.07, 4.005], [2.194, 2.821, 5.941], [0.078, 1.652, 3.139], [5.133, 7.391, 4.603], [4.697, 6.977, 0.642], [6.887, 2.661, 10.215], [1.687, 3.76, 2.278], [9.195, 2.387, 5.967], [4.545, 8.991, 9.38], [3.214, 0.773, 7.517], [1.873, 3.682, 8.891]], "Zr": [[2.173, 7.525, 1.976], [6.905, 6.215, 5.278], [9.899, 7.66, 4.067]]}}, "run_times": ["melt and quench on the learned potential PET-MAD-S 1.6 (with VASP's single points, to correct its pressure), 6 runs (98 to 100 atoms): 6,352 to 6,648 s each on 4 vCPUs (AMD EPYC).", "r²SCAN+rVV10 relaxation in VASP, 6 runs (98 to 100 atoms): 153 to 308 s each on 16 vCPUs (AMD EPYC, Intel Xeon).", "r²SCAN response to a field in VASP, 4 runs (98 to 100 atoms): 537 to 1,121 s each on 16 vCPUs (AMD EPYC, Intel Xeon).", "r²SCAN+rVV10 force constants in VASP, 4 runs (98 to 100 atoms): 381 to 524 s each on 16 vCPUs (AMD EPYC, Intel Xeon).", "r²SCAN+rVV10 elastic constants in VASP, 6 runs (98 to 100 atoms): 475 to 875 s each on 16 vCPUs (AMD EPYC, Intel Xeon).", "HSE06 levels in VASP, 4 runs (98 to 100 atoms): 83 to 284 s each on 16 vCPUs (AMD EPYC, Intel Xeon).", "r²SCAN optical spectrum in VASP, 4 runs (98 to 100 atoms): 227 to 573 s each on 16 vCPUs (AMD EPYC, Intel Xeon)."]}